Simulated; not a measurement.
{"formula": "Mg3SiO4F2", "space_group": "Pnma", "property": "elastic stiffness", "method": {"name": "r²SCAN, from the stresses under strains of about 1% with the atoms relaxed, at 0 K", "program": "dft", "known_error": "In our tests of r²SCAN on semiconductors and insulators without moments, the bulk modulus was typically 6% from the measured one (167 crystals), and the shear modulus 4%, mostly too high (57)."}, "notes": ["The constants are the independent ones, in Voigt's notation, with x along a and y in the plane of a and b.", "The first three moduli are a polycrystal's, as Hill's means of Reuss's and Voigt's bounds, and they give the sound speeds and the Debye temperature. The hydrostatic bulk modulus is a single crystal's, in the limit of zero pressure. The minimum conductivity is Cahill's estimate of what vibrations alone would carry in the same solid fully disordered, at high temperature, and isn't the crystal's.", "An elastically stable crystal can still have unstable vibrations.", "The remaining notes are on the crystal's structure and ground state.", "The gap in r²SCAN is typically 20 to 30% too narrow, by our tests."], "values": {"bulk_modulus_GPa": 122, "shear_modulus_GPa": 73.3, "young_modulus_GPa": 183, "poisson_ratio": 0.25, "elastically_stable": true, "elastic_constants_GPa": {"C11": 216, "C12": 65.9, "C13": 67.1, "C22": 214, "C23": 73.9, "C33": 260, "C44": 80.4, "C55": 68.4, "C66": 59.9}, "density_g_per_cm3": 3.21, "hydrostatic_bulk_modulus_GPa": 122, "bulk_modulus_bounds_GPa": [122, 123], "shear_modulus_bounds_GPa": [72.6, 73.9], "universal_anisotropy_index": 0.1, "bulk_over_shear_modulus": 1.67, "young_moduli_along_x_y_z_GPa": [187, 182, 225], "linear_compressibilities_along_x_y_z_per_TPa": [3.04, 2.97, 2.21], "longitudinal_sound_speed_km_per_s": 8.28, "transverse_sound_speed_km_per_s": 4.78, "mean_sound_speed_km_per_s": 5.31, "debye_temperature_K": 721, "minimum_lattice_thermal_conductivity_W_per_m_K": 2.1}, "measured": ["Measured: density 3.194 g/cm³ (norbergite, 298 K, X-ray diffraction).", "Measured: density 3.194 g/cm³ (fluor-norbergite, X-ray density)."], "structure": {"cell": {"a": 10.248, "b": 8.718, "c": 4.707}, "sites": [["Mg", "4c", 0.0933, 0.25, 0.0065], ["Mg", "8d", 0.1328, 0.5698, 0.51], ["Si", "4c", 0.2802, 0.25, 0.5806], ["O", "4c", 0.279, 0.25, 0.2378], ["O", "4c", 0.4261, 0.25, 0.7226], ["O", "8d", 0.2086, 0.103, 0.7325], ["F", "8d", 0.0331, 0.0846, 0.2732]], "relaxed_in": "r²SCAN", "starting_structure": "a measured one from the Crystallography Open Database"}, "ground_state": {"method": "r²SCAN", "program": "dft", "energy_above_hull_meV_per_atom": 0, "magnetic_order": "none"}, "run_times": {"this_property": ["r²SCAN relaxation in a fixed cell for the elastic constants, 5 runs (40 atoms, 54 k-points): from 18 s (4 steps) to 1.8 min (5 steps) on 16 vCPUs, summing to 4.7 min.", "r²SCAN relaxation in a fixed cell for the elastic constants (40 atoms, 54 k-points, 5 steps): 2.1 min on 4 vCPUs (Intel Xeon Platinum 8259CL).", "Together these used 84 vCPU-minutes."]}}